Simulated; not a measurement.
{"formula": "Lu2ZnO4", "space_group": "C2/m", "property": "Seebeck coefficient against doping and temperature", "of": {"carriers": "electrons"}, "method": {"name": "Boltzmann equation at a constant relaxation time, on HSE06's bands with spin–orbit coupling", "program": "The DFT code and BoltzTraP2 26.3.1", "known_error": "In our only tests with gaps over 1 eV in r²SCAN, on three oxides and TiCoSb, whose gaps reach 2.2 eV, it fell short of all 14 measured coefficients, typically by a third. Our tests had bands that were fitted to HSE06's levels at fewer k-points. Our checks add no k-points between the lines that a note describes, so a value can occasionally be off by several times what they show, above all where many bands cross near an edge, as in a supercell."}, "notes": ["Each mass is that of one parabolic band with as many electrons and the same conductivity or Seebeck coefficient.", "The values without an axis are for grains of all orientations side by side. In so low a symmetry the axes are the conductivity's principal ones, which are found anew at each doping and temperature.", "While one sign of carrier conducts, the coefficient depends on how the relaxation time changes with energy, and not on its length. The second set of values has scattering in proportion to the density of states, which in doped crystals missed measurements by more, nearly always falling short, and sometimes had the wrong sign.", "The highest power factor is sought among the dopings of 10¹⁷ to 10²¹ per cm³ that give the coefficient the carriers' own sign, and leave the Fermi level within 0.5 eV of the gap.", "Doping only moves the Fermi level in the static crystal's bands, which is crude at 10²¹ per cm³. Phonon drag and polarons are left out, and whether the crystal can be so doped or so heated isn't calculated.", "The remaining notes are on the crystal's structure and ground state.", "The gap in r²SCAN is typically 20 to 30% too narrow, by our tests."], "caution": "Some of these results are doubtful; see the notes after them.", "values": {"net_doping_per_cm3": [1e+18, 1e+19, 1e+20, 1e+21], "seebeck_coefficient_microvolt_per_K": {"300 K": [-402, -211, -68, null], "600 K": [-492, -297, -124, null], "900 K": [-546, -349, -166, null]}, "seebeck_coefficient_with_scattering_by_density_of_states_microvolt_per_K": {"300 K": [-355, -169, -41, null], "600 K": [-443, -248, -83, null], "900 K": [-493, -297, -117, null]}, "seebeck_coefficient_by_axis_microvolt_per_K": {"best conducting": {"300 K": [-401, -211, -68, null], "600 K": [-492, -296, -123, null], "900 K": [-545, -348, -164, null]}, "second": {"300 K": [-402, -211, -68, null], "600 K": [-493, -297, -124, null], "900 K": [-548, -351, -168, null]}, "third": {"300 K": [-402, -211, -68, null], "600 K": [-493, -297, -124, null], "900 K": [-546, -349, -165, null]}}, "conductivity_over_relaxation_time_1e18_per_ohm_m_s": {"300 K": [0.056, 0.56, 5.2, null], "600 K": [0.053, 0.53, 5.0, null], "900 K": [0.051, 0.51, 4.8, null]}, "conductivity_over_relaxation_time_by_axis_1e18_per_ohm_m_s": {"best conducting": {"300 K": [0.059, 0.59, 5.5, null], "600 K": [0.056, 0.56, 5.3, null], "900 K": [0.053, 0.53, 5.0, null]}, "second": {"300 K": [0.056, 0.56, 5.2, null], "600 K": [0.054, 0.53, 5.1, null], "900 K": [0.051, 0.51, 4.9, null]}, "third": {"300 K": [0.053, 0.52, 4.9, null], "600 K": [0.05, 0.5, 4.8, null], "900 K": [0.048, 0.48, 4.6, null]}}, "fermi_level_above_the_conduction_band_bottom_eV": {"300 K": [-0.05, 0.01, 0.15, null], "600 K": [-0.17, -0.04, 0.13, null], "900 K": [-0.3, -0.12, 0.11, null]}, "conductivity_mass_in_electron_masses": {"300 K": [0.5, 0.51, 0.54, null], "600 K": [0.53, 0.53, 0.56, null], "900 K": [0.55, 0.56, 0.58, null]}, "seebeck_mass_in_electron_masses": {"300 K": [0.49, 0.49, 0.5, null], "600 K": [0.5, 0.5, 0.51, null], "900 K": [0.5, 0.5, 0.51, null]}, "highest_power_factor_over_relaxation_time_1e10_W_per_m_K2_s": {"300 K": 2.9, "600 K": 7.8, "900 K": 13}, "doping_at_that_power_factor_per_cm3": {"300 K": 3e+19, "600 K": 8e+19, "900 K": 1e+20}, "seebeck_coefficient_at_that_power_factor_microvolt_per_K": {"300 K": -131, "600 K": -136, "900 K": -144}, "gap_of_these_bands_eV": 4.39}, "structure": {"cell": {"a": 13.191, "b": 3.449, "c": 9.628, "beta": 121.97}, "sites": [["Lu", "4i", 0.1124, 0, 0.4523], ["Lu", "4i", 0.3426, 0, 0.1866], ["Zn", "4i", 0.3508, 0, 0.7909], ["O", "4i", 0.0823, 0, 0.654], ["O", "4i", 0.2536, 0, 0.3692], ["O", "4i", 0.3001, 0, 0.9357], ["O", "4i", 0.4573, 0, 0.721]], "relaxed_in": "r²SCAN", "starting_structure": "a guess, made by putting other elements into a structure that a learned potential had relaxed, and scaling its cell"}, "ground_state": {"method": "r²SCAN", "program": "dft", "energy_above_hull_meV_per_atom": 79, "magnetic_order": "none"}, "notes_on_the_results": {"notes": ["HSE06's levels were calculated at every k-point. A rough fit to them, from r²SCAN's bands, served only to choose the first of those k-points.", "The bands have a gap of 4.39 eV, against a gap of 3.18 eV in r²SCAN with spin–orbit coupling.", "Within 0.3 eV of their bottom, the conduction bands have minima at Γ (one valley).", "The sums count the calculated bands' states within 1.2 eV of the band edges, with BoltzTraP2's limit on the Fermi function's argument (fd._FD_XMAX) set to 60. For the second set, our script finds the mean squared velocity at each energy in bins of 0.005 meV, on up to eight randomly shifted k-meshes.", "BoltzTraP2 interpolated the bands from 929 k-points that symmetry leaves distinct, and misses further points near the edges by about 1 meV. The crystal's lattice planes lie up to 8.2 Å apart, so each k-point near a band edge was put on a line of 16 across the zone, at right angles to those planes. As a check, the sums were repeated with lines of half as many, and with a Fourier series that is smoother from one line to the next, each time with other random shifts. That changes the given tables of Seebeck coefficients and conductivities by 1% or less, with a coefficient's size taken as at least 86 μV/K and at most 500.", "A null Seebeck coefficient at one doping is where the Fermi level would lie over 0.5 eV beyond the gap, which wasn't calculated.", "The remaining notes are on the crystal's structure and ground state.", "The crystal's relaxation moved far from the starting structure."]}, "run_times": {"this_property": ["r²SCAN+SOC single point with band energies, 3 runs (14 atoms, 54 k-points): from 14 s (bands at 12 k-points) to 31 s (bands at 67 k-points) on 16 vCPUs (AMD EPYC), summing to 75 s.", "r²SCAN+SOC single point with band energies, 3 runs (14 atoms, 54 k-points): from 17 s (bands at 12 k-points) to 22 s (bands at 40 k-points) on 16 vCPUs (AMD EPYC), summing to 59 s.", "Gaussian-process model of a hybrid's correction to the bands, 5 runs: 1 to 3 s each on 4 vCPUs (AMD EPYC), summing to 11 s.", "HSE06+SOC single point with band energies, 5 runs (14 atoms, 24 k-points, light settings): from 2.0 min to 2.4 min (both of those: bands at 12 k-points) on 16 vCPUs (AMD EPYC), summing to 11 min.", "HSE06+SOC single point with band energies, 14 runs (14 atoms, 24 k-points, light settings): from 5.9 min (bands at 69 k-points) to 23 min (bands at 70 k-points) on 16 vCPUs (Intel Xeon), summing to 3.4 h.", "BoltzTraP2, band interpolation and Boltzmann transport, 3 runs (14 atoms, 10 bands): from 40 s (474 irreducible k-points) to 46 s (929 irreducible k-points) on 4 vCPUs (Intel Xeon), summing to 2.2 min.", "BoltzTraP2, band interpolation and search for valleys (14 atoms, 10 bands, 132 irreducible k-points): 5 s on 4 vCPUs (Intel Xeon).", "Together these used 57 vCPU-hours."]}}